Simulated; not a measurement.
{"formula": "MgSiP2", "space_group": "I-42d", "property": "core-level binding energy in X-ray photoemission", "of": {"line": "P 2p3/2"}, "method": {"name": "HSE06 without the valence electrons' spin–orbit coupling, with a core electron taken out of one atom in a supercell of 64 atoms, and the valence electrons relaxed (ΔSCF)", "program": "dft", "known_error": "In our tests without moments, this calculation in HSE06 missed 25 measured lines of B to Ti by 0.45 eV on average, mostly on the low side."}, "notes": ["The hole leaves the supercell charged. The DFT code adds 0.24 eV for its periodic images, with the electrons' permittivity of 7.6 to 7.9 that it gives in r²SCAN.", "Counted from the valence band's top, an energy tells as much of that top as of the atom's charge, and a spectrum that is counted from the Fermi level would lie higher.", "The energies are the calculation's own, with no measured line to set their scale. In the supercell, the DFT code's search for a lower state of the electrons was off. Satellites, vibrations and surfaces are left out.", "The remaining notes are on the crystal's structure and ground state.", "The gap in r²SCAN is typically 20 to 30% too narrow, by our tests."], "structure": {"cell": {"a": 5.722, "c": 10.192}, "sites": [["Mg", "4a", 0, 0, 0], ["Si", "4b", 0, 0, 0.5], ["P", "8d", 0.2927, 0.25, 0.125]], "relaxed_in": "r²SCAN", "starting_structure": "a calculated one from the Open Quantum Materials Database"}, "values": {"binding_energy_from_the_valence_band_top_eV": 127.49, "counted_from": "the valence band's top"}, "ground_state": {"method": "r²SCAN", "program": "dft", "energy_above_hull_meV_per_atom": 0, "magnetic_order": "none"}, "notes_on_the_results": {"notes": ["The same calculation in plain r²SCAN gives 129.57 eV. Part of that difference is the core's own, and alike in all of the element's crystals."]}, "run_times": {"this_property": ["HSE06 single point (8 atoms, 72 k-points): 13 s on 16 vCPUs (AMD EPYC).", "r²SCAN DFPT permittivity and Born charges with their ground state (8 atoms, 5×5×5 k-mesh, 5×5×5 k-mesh for the density and further k-points of its own for the field's response): 12 s on 16 vCPUs (AMD EPYC).", "pydefect, image-charge correction: 3 s on 4 vCPUs (Intel Xeon).", "HSE06 ΔSCF core-level binding energy from a ground state and a spin-polarised core-hole run (64 atoms, 9 k-points): 25 min on 32 vCPUs (Intel Xeon).", "r²SCAN single point (8 atoms, 72 k-points): 4 s on 4 vCPUs (AMD EPYC).", "r²SCAN ΔSCF core-level binding energy from a ground state and a spin-polarised core-hole run (64 atoms, 9 k-points): 73 s on 16 vCPUs (AMD EPYC).", "Together these used 14 vCPU-hours."]}}